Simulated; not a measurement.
{"material": "amorphous Hf₃₉Zr₃₆La₂₅ oxynitride with 40% N", "nominal_atomic_percent": {"Hf": 15.22, "La": 9.76, "N": 24.39, "O": 36.59, "Zr": 14.05}, "how_its_cells_were_made": "The learned potential PET-MAD-S 1.6 cooled 6 melts of about 101 atoms (starting temperature 4300 to 4500 K) at 95 to 99 K/ps, with its pressure corrected to DFT's, to 45% of their starting temperature, and then to 300 K in a few ps. VASP, in r²SCAN+rVV10 without spin, then relaxed each glass's atoms and volume at 0 K. Springs kept the hot anions from pairing. So fast a quench leaves more disorder than a real glass has, and the composition may really crystallise or unmix.", "cell": "Number 1 of 6. One cell's values scatter about the glass's.", "atoms_in_the_cell": {"Hf": 15, "La": 10, "N": 24, "O": 37, "Zr": 14}, "structure": {"method": "A learned potential's quench, last relaxed in r²SCAN+rVV10 by our DFT code.", "cubic_cell_side_angstrom": 11.32, "positions_angstrom": {"Hf": [[5.98, 6.34, 3.87], [9.08, 6.2, 5.5], [0.46, 1.82, 2.69], [7.08, 5.25, 9.62], [5.03, 6.31, 0.41], [7.66, 8.7, 11.07], [0.93, 2.46, 8.64], [3.51, 1.09, 2.77], [2.71, 4.87, 6.25], [0.23, 5.43, 3.44], [8.55, 2.68, 7.49], [3.83, 7.8, 5.79], [9.14, 10.67, 5.63], [0.76, 4.63, 0.44], [6.31, 9.14, 3.05]], "La": [[2.23, 11.2, 6.13], [8.36, 0.76, 2.1], [3.26, 1.73, 10.77], [3.07, 5.28, 9.39], [9.82, 8.54, 3.01], [2.89, 8.63, 2.64], [0.44, 8.18, 6.51], [8.69, 5.43, 1.21], [7.05, 8.35, 7.32], [3.53, 9.15, 9.13]], "N": [[5.07, 5.36, 2.29], [5.34, 4.53, 10.58], [4.98, 1.51, 1.15], [4.19, 3.97, 7.43], [7.87, 0.92, 10.96], [5.37, 1.18, 9.41], [2.54, 1.39, 7.96], [7.73, 3.26, 9.4], [8.54, 4.34, 6.31], [7.47, 3.34, 1.28], [6.89, 1.86, 3.73], [4.42, 5.7, 5.32], [4.9, 8.12, 4.06], [4.8, 8.76, 7.2], [8.67, 1.44, 5.76], [1.05, 3.74, 2.29], [2.0, 0.98, 1.39], [11.07, 6.18, 1.53], [0.07, 0.86, 9.94], [10.31, 3.15, 8.51], [7.54, 7.51, 2.99], [8.56, 9.5, 9.36], [0.65, 6.13, 10.1], [6.92, 6.8, 11.08]], "O": [[6.4, 2.54, 6.72], [10.88, 7.05, 4.53], [3.28, 10.6, 11.09], [6.33, 5.96, 7.99], [6.7, 4.37, 4.27], [2.07, 6.51, 3.14], [10.32, 3.64, 0.14], [9.1, 5.74, 9.9], [3.79, 7.19, 10.37], [3.92, 2.97, 3.34], [10.75, 10.52, 6.88], [9.01, 0.81, 8.57], [7.11, 6.55, 5.67], [5.98, 9.77, 10.2], [7.16, 10.05, 1.32], [4.48, 0.77, 5.87], [9.52, 5.0, 3.82], [2.29, 8.96, 5.0], [1.78, 1.07, 4.04], [1.29, 4.34, 7.76], [9.04, 8.57, 5.74], [4.48, 10.65, 2.72], [4.97, 8.55, 1.29], [10.24, 6.48, 7.18], [1.62, 4.48, 4.68], [9.4, 8.17, 0.61], [1.67, 3.38, 10.25], [0.19, 9.43, 10.19], [1.77, 9.58, 7.76], [2.83, 5.12, 0.73], [9.91, 2.29, 3.27], [7.24, 10.78, 7.0], [2.39, 6.72, 6.97], [7.29, 10.46, 4.28], [10.04, 10.61, 3.88], [10.66, 0.54, 1.35], [0.81, 9.07, 1.38]], "Zr": [[6.44, 2.54, 10.89], [10.64, 5.25, 8.72], [0.77, 10.96, 0.32], [5.91, 3.27, 2.58], [3.06, 4.78, 2.77], [10.38, 10.57, 8.89], [4.52, 1.95, 7.63], [6.0, 4.68, 6.42], [6.52, 0.78, 5.41], [7.19, 11.27, 9.19], [11.28, 7.68, 11.32], [9.53, 2.15, 10.34], [5.14, 10.63, 0.59], [8.5, 3.13, 4.46]]}}, "density": {"method": "The volume that VASP's r²SCAN+rVV10 gave after the learned potential's quench.", "known_error": "It was 4% from the measured density (root mean square) in 45 oxide glasses and dense films.", "g_per_cm3": 7.18}, "thermal_conductivity": {"method": "Calculated by the harmonic theory of Allen and Feldman, in r²SCAN+rVV10 without spin, by our plane-wave PAW DFT code. That relaxed the cell's atoms again at its volume, to 0.003 eV/Å, and found its force constants by perturbation theory, at 500 eV and Γ. They were interpolated to 4×4×4 wavevectors, with the long-ranged forces of the Born charges. A mode's diffusivity sums its couplings to the others by the heat flux, and we gave that sum's delta function a Gaussian's standard deviation of 1 meV, which is four spacings of the lower half of the modes. The modes have Bose–Einstein statistics, and the structure is frozen at every temperature. Anharmonicity, the long free paths of sound waves, any electrons' heat and a film's interfaces are left out.", "known_error": "It usually reads low, and it failed its check on films. For about 55 bulk oxide glasses at room temperature, it gave a median 0.8 of the measured value, and 0.65 to 1.1 for eight in ten. About a quarter of those were measured as diffusivities, which we multiplied by our own heat capacities. For 19 oxide and nitride films the median was 0.8 too, but that range was 0.5 to 1.6, and it predicted the changes between one laboratory's films no better than assuming none. In–Zn and In–Ga–Zn oxides read 0.45 to 0.75, and no oxide of Hf or Zr could be checked. Other temperatures are nearly unchecked, and the cold values can be much lower still, as Si₃N₄'s was at 100 K.", "at_300_k_w_per_m_k": 0.767, "along_x_y_and_z_at_300_k_w_per_m_k": [0.77, 0.774, 0.755], "by_temperature_w_per_m_k": {"100 K": 0.393, "150 K": 0.536, "200 K": 0.64, "250 K": 0.714, "300 K": 0.767, "400 K": 0.83, "500 K": 0.865, "600 K": 0.886}}, "dielectric_response": {"method": "Perturbation theory in r²SCAN+rVV10 by our DFT code, on a shifted 2×2×2 mesh, with the ions' part from the harmonic modes at Γ. One soft mode can dominate that part in a cell.", "known_error": "These weren't themselves checked against measurements. In 356 oxide cells both constants were a median 2% above those of a method in VASP, whose static constant erred by about 25% against measured oxides. That one was 1.6 to 1.8 times too high for five of nine films with much La or Zr, and only 0.4 to 0.6 of the four highest measured constants, those of Nb₂O₅, SrTa₂O₆, LaLuO₃ and a bismuth borate.", "electronic_dielectric_constant": 5.56, "static_dielectric_constant": 26.2, "mean_born_charges_e": {"Hf": 4.75, "La": 4.28, "N": -3.34, "O": -2.73, "Zr": 4.79}}, "run_times": ["r²SCAN+rVV10 relaxation, perturbation theory with a field and Allen–Feldman sums in our DFT code (100 atoms): 835 s on 16 vCPUs (AMD EPYC)."]}